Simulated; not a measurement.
{"formula": "YPdP", "space_group": "Pnma", "property": "plasma frequency and Fermi velocity", "method": {"name": "r²SCAN", "program": "The DFT code and BoltzTraP2 26.3.1", "known_error": "In our tests on 28 metals, its plasma frequencies missed the measured ones by 13% in the median and were mostly too high, most of all in the magnets Fe and FeSn, at 1.7 and 2.6 times the measured."}, "notes": ["The sums over the Fermi surface are at 300 K, without spin–orbit coupling. The plasma frequency is Drude's, unscreened. All electrons are taken to have one mean free path λ, which isn't calculated. Correlations that make electrons heavier are left out."], "caution": "Some of these results are doubtful; see the notes after them.", "structure": {"cell": {"a": 6.951, "b": 4.009, "c": 7.73}, "sites": [["Y", "4c", 0.0297, 0.25, 0.1893], ["Pd", "4c", 0.1509, 0.25, 0.5613], ["P", "4c", 0.2509, 0.25, 0.8786]], "relaxed_in": "r²SCAN", "starting_structure": "a calculated one from the Alexandria database"}, "values": {"plasma_frequency_eV": 0.49, "rms_fermi_velocity_1e5_m_per_s": 3.1, "resistivity_times_mean_free_path_1e-16_ohm_m2": 721, "lowest_plasma_frequency_eV": 0.28, "highest_plasma_frequency_eV": 0.67, "resistivity_times_mean_free_path_along_best_axis_1e-16_ohm_m2": 406, "resistivity_times_mean_free_path_along_worst_axis_1e-16_ohm_m2": null}, "ground_state": {"method": "r²SCAN", "program": "dft", "energy_above_hull_meV_per_atom": 8, "magnetic_order": "none"}, "notes_on_the_results": {"notes": ["The plasma frequency is 0.67 eV along b, 0.45 along c and 0.28 along a, with a root mean square of 0.49. On their own k-mesh, these sums have 0.017 states per eV and atom at the Fermi level.", "The resistivity times λ is 406 × 10⁻¹⁶ Ω m² along b, 862 along c and 1900 along a, with a harmonic mean of 721. A product of over 999 isn't given as a value, since it is only rough, and the k-mesh's noise can make it far too low.", "A check of the slopes at some points suggests that the interpolation makes the plasma frequency about 3% too low.", "In this method it has few carriers, whose number rests on a slight overlap of the bands, so these figures are only rough.", "The remaining notes are on the crystal's structure and ground state.", "The crystal lies 8 meV per atom above another structure of this formula, one built by analogy with a form of YNiP, in space group P6_3/mmc.", "The ground state's bands, in r²SCAN, touch or overlap only slightly, and that functional can close a real gap."]}, "run_times": {"this_property": ["r²SCAN single point with band energies, 33 runs (12 atoms, 224 k-points): from 9 s (bands at 168 k-points) to 37 s (bands at 1,233 k-points) on 16 vCPUs (AMD EPYC), summing to 15 min.", "BoltzTraP2, band interpolation and Boltzmann transport, 5 runs (12 atoms): from 2 s (3 bands, 75 irreducible k-points) to 41 s (4 bands, 2,880 irreducible k-points) on 4 vCPUs (Intel Xeon), summing to 56 s.", "BoltzTraP2, band interpolation and Boltzmann transport, 2 runs (12 atoms, 4 bands): 4.5 min (7,882 irreducible k-points) and 19 min (16,035 irreducible k-points) on 32 vCPUs (AMD EPYC).", "Together these used 16 vCPU-hours."]}}